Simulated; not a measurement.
{"formula": "KCl5", "space_group": "Cm", "property": "relaxed structure and formation energy", "method": {"name": "r²SCAN+rVV10", "program": "dft", "known_error": "On layered crystals in our tests, it missed measured formation enthalpies by 0.08 eV per atom and volumes by 1.9% on average. Its competing phases and elements may have used any of our builds. Put on one zero, their energies agreed within 0.13 meV per atom in nine of ten, but about one magnetic run in fifty ended in another state."}, "notes": ["A learned potential took the relaxation's first steps, and DFT finished it. No distortion of lower symmetry was looked for, except any that an order of spins or orbitals brings, so the crystal may be unstable against one.", "The hull is built from a list of measured and predicted phases of these elements, in the same method. Most of those were relaxed by a learned potential and then loosely by DFT, which in a few left the potential's cell as it was.", "A label such as Cl1 counts that element's sites, in the structure's order.", "The formation energy is relative to bcc K and Cl₂ molecules.", "Our list of phases has no other structure of this formula, so none was compared.", "DFT overbinds the Cl₃⁻ ion. In our test of the free ion, Cl⁻ and Cl₂ bind by 1.07 eV in CCSD(T), but by 1.50 in r²SCAN and 1.29 in HSE06. So a crystal that holds it can seem more stable than it is, by about that difference for each ion. In our tests on three salts of Br₃⁻ and I₃⁻, which are measured from the solid halogens, r²SCAN and HSE06 differed by under 0.1 eV, against 0.6 to 0.7 for those of F₃⁻.", "The gap of a halide in r²SCAN+rVV10 is typically 25 to 35% too narrow, by our tests."], "caution": "Some of these results are doubtful; see the notes after them.", "values": {"formation_energy_eV_per_atom": -0.888, "energy_above_hull_meV_per_atom": 36, "cohesive_energy_eV_per_atom": 2.13, "band_gap_eV": 2.53, "gap_is_direct": false, "least_direct_gap_eV": 2.6, "density_g_per_cm3": 2.05, "volume_Å3_per_atom": 29.21, "magnetic_order": "none", "dimensions_of_bonding": 2, "is_polar": true, "nearest_neighbours_Å": {"Cl–Cl": 2.04, "K–Cl": 3.09}, "neighbours": {"K": "9 Cl at 3.09 to 3.30 Å", "Cl1": "1 Cl at 2.15 Å and 1 K at 3.24 Å", "Cl2": "1 Cl at 2.04 Å and 1 K at 3.20 Å", "Cl3": "2 Cl at 2.15 and 2.51 Å (179° apart) and 3 K at 3.30 Å", "Cl4": "1 Cl at 2.04 Å and 1 K at 3.30 Å", "Cl5": "1 Cl at 2.51 Å and 3 K (1 at 3.09 and 2 at 3.12 Å)"}, "lowest_mixture_of_other_formulas": [{"formula": "KCl3", "space_group": "Pnma", "share_of_atoms": 0.667, "formation_energy_eV_per_atom": -1.281, "structure_is_from": "our own calculations"}, {"formula": "Cl2", "space_group": "Cmce", "share_of_atoms": 0.333, "formation_energy_eV_per_atom": -0.207, "structure_is_from": "the Materials Project"}], "energy_above_that_mixture_meV_per_atom": 36}, "structure": {"cell": {"a": 7.763, "b": 5.886, "c": 8.491, "beta": 115.38}, "sites": [["K", "2a", 0, 0, 0], ["Cl", "2a", 0.0315, 0, 0.6319], ["Cl", "2a", 0.2644, 0, 0.4106], ["Cl", "2a", 0.3169, 0, 0.8363], ["Cl", "2a", 0.4478, 0, 0.2966], ["Cl", "2a", 0.6471, 0, 0.0789]], "relaxed_in": "r²SCAN+rVV10", "before_relaxation": {"source": "a calculated one from the Alexandria database", "space_group": "Cm", "cell": {"a": 7.942, "b": 6.13, "c": 9.183, "beta": 106.05}, "sites": [["K", "2a", 0, 0, 0], ["Cl", "2a", 0.069, 0, 0.6417], ["Cl", "2a", 0.2603, 0, 0.3772], ["Cl", "2a", 0.3143, 0, 0.8076], ["Cl", "2a", 0.4183, 0, 0.2322], ["Cl", "2a", 0.6076, 0, 0.0199]]}}, "notes_on_the_results": {"notes": ["The crystal's relaxation moved far from the starting structure.", "The strongest bonds, judged by their lengths, form layers, and the shortest contact between those is Cl–Cl at 3.12 Å.", "No moments survive from a start with parallel spins.", "The band gap is indirect, from the zone-boundary point k = (1, 0, −0.5) to the zone-boundary point k = (0, 0, 0.5). The least direct gap lies at the zone-boundary point k = (1, 0, −0.5). Here k is in the reciprocal axes of the conventional cell."]}, "run_times": {"relaxation_and_ground_state": ["The learned potential PET-MAD, first guess at the structure, which DFT may not use (6 atoms): 9 s on 4 vCPUs (Intel Xeon).", "r²SCAN+rVV10 single point (6 atoms, 48 k-points, spin-polarised): 7 s on 4 vCPUs (AMD EPYC).", "r²SCAN+rVV10 relaxation, 2 runs (6 atoms): 9 s (63 k-points, 2 steps) and 19 s (48 k-points, 11 steps) on 4 vCPUs (AMD EPYC).", "r²SCAN+rVV10 relaxation (6 atoms, 288 k-points, 2 steps): 8 s on 16 vCPUs (AMD EPYC).", "r²SCAN+rVV10 single point with band energies, 2 runs (6 atoms, 63 k-points): 12 s (bands at 45 k-points) and 14 s (bands at 108 k-points) on 4 vCPUs (AMD EPYC).", "Together these used 6.8 vCPU-minutes."]}}